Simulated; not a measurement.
{"formula": "Ni3Pt12Al", "space_group": "P4/mmm", "property": "orbital make-up of the electronic states", "method": {"name": "r²SCAN, with Löwdin's projections of the states", "program": "our DFT code", "known_error": "In our tests on 61 crystals, our DFT code and VASP agreed within 0.05 eV on a centre and 1 point on a share nine times in ten, but another choice of orbitals often changes a share by 10 to 60% of itself, and typically moves a centre by 0.1 eV, or by 0.3 for an early metal's d and 0.7 for a metal's p."}, "notes": ["Our DFT code projects the states on free atoms' orbitals, made orthogonal by Löwdin's method, and our own script averages over energy, so counts and shares are approximate.", "A shell's centre is the mean energy of the middle 80% of its filled states, over all its element's atoms, and its marks are the means around their 10% and 90% points. Its count includes its share of the bonds, so a formally empty shell has one too.", "Energies are from the Fermi level, and states are counted down to −12 eV, or −17 for Al 3p. A shell may have gaps between its marks, so its centre is a mean and needn't be a level. Weight in a distant band can pull a mark far out, and the centre too.", "Densities of states are of both spins, and are converged to about 5%, except beside narrow peaks and in dips. Those at the Fermi level are averaged over about 0.1 eV, so beside a steep edge they take in its tail.", "The rest of the states lies in shells that aren't named, such as most elements' outer s, or in no orbital, as between the atoms. Most metals' empty p shells aren't projected on, so their neighbours' counts and shares take in part of that weight.", "These states are calculated without spin–orbit coupling, which would split Pt 5d.", "The remaining notes are on the crystal's structure and ground state.", "r²SCAN can give a metal moments that are too large, or that the real one lacks, and can choose the wrong order."], "values": {"filled_shells": {"Ni 3d": {"electrons_per_atom": 8.7, "centre_eV": -1.97, "lower_mark_eV": -4.1, "upper_mark_eV": -0.5}, "Pt 5d": {"electrons_per_atom": 8.9, "centre_eV": -3.66, "lower_mark_eV": -6.2, "upper_mark_eV": -1.0}, "Al 3p": {"electrons_per_atom": 2.1, "centre_eV": -5.17, "lower_mark_eV": -8.2, "upper_mark_eV": -1.7}}, "states_at_the_fermi_level_per_eV_per_atom": 1.23, "mean_states_per_eV_per_atom_in_ranges_from_the_fermi_level": {"−1.5 to 0 eV": 1.26, "−0.3 to 0 eV": 1.05, "0 to 0.3 eV": 1.17, "0 to 1.5 eV": 0.54}, "shares_at_the_fermi_level_percent": {"Pt 5d": 62, "Ni 3d": 31, "Al 3p": 1, "the rest": 6}, "states_at_the_fermi_level_per_eV_per_atom_of_its_element": {"Ni 3d": 2.0, "Pt 5d": 1.02, "Al 3p": 0.14}}, "structure": {"cell": {"a": 3.864, "c": 15.425}, "sites": [["Ni", "1a", 0, 0, 0], ["Ni", "2g", 0, 0, 0.2475], ["Pt", "1c", 0.5, 0.5, 0], ["Pt", "1d", 0.5, 0.5, 0.5], ["Pt", "2h", 0.5, 0.5, 0.2491], ["Pt", "4i", 0, 0.5, 0.1242], ["Pt", "4i", 0, 0.5, 0.3739], ["Al", "1b", 0, 0, 0.5]], "relaxed_in": "r²SCAN", "starting_structure": "a calculated one from the Alexandria database"}, "ground_state": {"method": "r²SCAN", "program": "our DFT code", "energy_above_hull_meV_per_atom": 22, "magnetic_order": "antiferromagnetic"}, "notes_on_the_results": {"notes": ["Within 1.5 eV of the Fermi level the density of states, per eV and atom and averaged over about 0.1 eV, is highest (1.55) at the lower end of that range. Within 1.5 eV of the Fermi level it is lowest (0.15) at the upper end of that range."]}, "run_times": {"this_property": ["Our DFT code, r²SCAN single point with density of states (32 atoms, 7×7×7 k-mesh, 12×12×12 k-mesh for the density of states, spin-polarised): 7.3 min on 16 vCPUs (Intel Xeon)."]}}